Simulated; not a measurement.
{"formula": "Sr2(PO4)I", "space_group": "P2_1/c", "property": "infrared spectrum", "method": {"name": "r²SCAN, from the harmonic vibrations at Γ and the Born charges", "program": "dft", "known_error": "In our tests of r²SCAN on 200 measured infrared and Raman lines of 41 crystals, half of the frequencies were within 1.6% and nine in ten within 7%, soft ones worst, but no intensity was compared with a measurement."}, "notes": ["By symmetry, the optical modes are 24Ag + 24Bg, seen in Raman spectra alone; and 23Au + 22Bu, seen in infrared spectra alone.", "Only a few kinds of bond are examined in naming a mode's motion, so it may also stretch others.", "The lines are at their harmonic, transverse frequencies. Stability away from Γ wasn't calculated. Intensities are areas, averaged over directions and for a mole of the formula as it's written. A relative one has the largest as 100, and is null where symmetry forbids the line. Brackets give the direction of the field that is absorbed. Only the main shares of the kinetic energy are given.", "The values leave out spin–orbit coupling.", "The remaining notes are on the crystal's structure and ground state.", "The gap in r²SCAN is typically 20 to 30% too narrow, by our tests.", "With spin–orbit coupling a gap in r²SCAN is usually too narrow, so it needn't be nearer the real one than the gap without."], "caution": "Some of these results are doubtful; see the notes after them.", "structure": {"cell": {"a": 9.157, "b": 8.93, "c": 8.436, "beta": 112.09}, "sites": [["Sr", "4e", 0.1475, 0.1954, 0.0381], ["Sr", "4e", 0.2463, 0.6718, 0.9495], ["P", "4e", 0.0415, 0.5531, 0.2417], ["O", "4e", 0.0684, 0.1121, 0.7113], ["O", "4e", 0.1039, 0.5824, 0.4365], ["O", "4e", 0.1238, 0.6656, 0.1646], ["O", "4e", 0.139, 0.0825, 0.3346], ["I", "4e", 0.4912, 0.0998, 0.743]], "relaxed_in": "r²SCAN", "starting_structure": "a calculated one from the Materials Project"}, "values": {"infrared_active_lines": 45, "strongest_line_cm-1": 1007, "its_intensity_km_per_mol": 794, "total_intensity_km_per_mol": 3924, "highest_polar_longitudinal_frequency_cm-1": 1119, "lines": [{"frequency_cm-1": 37, "symmetry": "Ag", "relative_intensity": null, "raman_active": true, "kinetic_energy": "I 97%"}, {"frequency_cm-1": 37, "symmetry": "Au (∥ b)", "relative_intensity": 2, "raman_active": false, "kinetic_energy": "I 70%, Sr 19%"}, {"frequency_cm-1": 49, "symmetry": "Au (∥ b)", "relative_intensity": 0, "raman_active": false, "kinetic_energy": "I 96%"}, {"frequency_cm-1": 52, "symmetry": "Bu (⊥ b)", "relative_intensity": 1, "raman_active": false, "kinetic_energy": "I 69%, Sr 19%"}, {"frequency_cm-1": 55, "symmetry": "Bg", "relative_intensity": null, "raman_active": true, "kinetic_energy": "I 87%"}, {"frequency_cm-1": 56, "symmetry": "Ag", "relative_intensity": null, "raman_active": true, "kinetic_energy": "I 92%"}, {"frequency_cm-1": 62, "symmetry": "Bg", "relative_intensity": null, "raman_active": true, "kinetic_energy": "I 93%"}, {"frequency_cm-1": 63, "symmetry": "Bu (⊥ b)", "relative_intensity": 0, "raman_active": false, "kinetic_energy": "I 93%"}, {"frequency_cm-1": 70, "symmetry": "Ag", "relative_intensity": null, "raman_active": true, "kinetic_energy": "I 82%"}, {"frequency_cm-1": 71, "symmetry": "Bg", "relative_intensity": null, "raman_active": true, "kinetic_energy": "I 83%"}, {"frequency_cm-1": 73, "symmetry": "Au (∥ b)", "relative_intensity": 0, "raman_active": false, "kinetic_energy": "I 85%"}, {"frequency_cm-1": 81, "symmetry": "Ag", "relative_intensity": null, "raman_active": true, "kinetic_energy": "Sr 62%, O 24%"}, {"frequency_cm-1": 88, "symmetry": "Bu (⊥ b)", "relative_intensity": 5, "raman_active": false, "kinetic_energy": "I 54%, Sr 42%"}, {"frequency_cm-1": 94, "symmetry": "Bg", "relative_intensity": null, "raman_active": true, "kinetic_energy": "Sr 68%, I 18%"}, {"frequency_cm-1": 95, "symmetry": "Ag", "relative_intensity": null, "raman_active": true, "kinetic_energy": "Sr 77%"}, {"frequency_cm-1": 96, "symmetry": "Au (∥ b)", "relative_intensity": 0, "raman_active": false, "kinetic_energy": "Sr 62%, O 23%"}, {"frequency_cm-1": 100, "symmetry": "Bg", "relative_intensity": null, "raman_active": true, "kinetic_energy": "Sr 84%"}, {"frequency_cm-1": 103, "symmetry": "Ag", "relative_intensity": null, "raman_active": true, "kinetic_energy": "Sr 86%"}, {"frequency_cm-1": 104, "symmetry": "Au (∥ b)", "relative_intensity": 0, "raman_active": false, "kinetic_energy": "Sr 76%"}, {"frequency_cm-1": 106, "symmetry": "Bu (⊥ b)", "relative_intensity": 1, "raman_active": false, "kinetic_energy": "Sr 83%"}, {"frequency_cm-1": 111, "symmetry": "Bg", "relative_intensity": null, "raman_active": true, "kinetic_energy": "Sr 87%"}, {"frequency_cm-1": 112, "symmetry": "Ag", "relative_intensity": null, "raman_active": true, "kinetic_energy": "Sr 90%"}, {"frequency_cm-1": 115, "symmetry": "Au (∥ b)", "relative_intensity": 0, "raman_active": false, "kinetic_energy": "Sr 94%"}, {"frequency_cm-1": 115, "symmetry": "Ag", "relative_intensity": null, "raman_active": true, "kinetic_energy": "Sr 78%"}, {"frequency_cm-1": 116, "symmetry": "Bg", "relative_intensity": null, "raman_active": true, "kinetic_energy": "Sr 76%"}, {"frequency_cm-1": 117, "symmetry": "Bu (⊥ b)", "relative_intensity": 0, "raman_active": false, "kinetic_energy": "Sr 91%"}, {"frequency_cm-1": 128, "symmetry": "Bu (⊥ b)", "relative_intensity": 0, "raman_active": false, "kinetic_energy": "Sr 94%"}, {"frequency_cm-1": 135, "symmetry": "Au (∥ b)", "relative_intensity": 0, "raman_active": false, "kinetic_energy": "Sr 56%, O 35%"}, {"frequency_cm-1": 135, "symmetry": "Bg", "relative_intensity": null, "raman_active": true, "kinetic_energy": "Sr 81%"}, {"frequency_cm-1": 138, "symmetry": "Au (∥ b)", "relative_intensity": 0, "raman_active": false, "kinetic_energy": "O 48%, Sr 44%"}, {"frequency_cm-1": 148, "symmetry": "Ag", "relative_intensity": null, "raman_active": true, "kinetic_energy": "O 53%, Sr 30%, P 17%"}, {"frequency_cm-1": 149, "symmetry": "Bu (⊥ b)", "relative_intensity": 3, "raman_active": false, "kinetic_energy": "Sr 77%, O 18%"}, {"frequency_cm-1": 151, "symmetry": "Bu (⊥ b)", "relative_intensity": 8, "raman_active": false, "kinetic_energy": "O 62%, Sr 31%"}, {"frequency_cm-1": 161, "symmetry": "Ag", "relative_intensity": null, "raman_active": true, "kinetic_energy": "O 57%, Sr 37%"}, {"frequency_cm-1": 163, "symmetry": "Bg", "relative_intensity": null, "raman_active": true, "kinetic_energy": "O 52%, Sr 33%"}, {"frequency_cm-1": 170, "symmetry": "Au (∥ b)", "relative_intensity": 11, "raman_active": false, "kinetic_energy": "O 79%"}, {"frequency_cm-1": 172, "symmetry": "Au (∥ b)", "relative_intensity": 0, "raman_active": false, "kinetic_energy": "Sr 91%"}, {"frequency_cm-1": 174, "symmetry": "Ag", "relative_intensity": null, "raman_active": true, "kinetic_energy": "Sr 70%, O 22%"}, {"frequency_cm-1": 180, "symmetry": "Bg", "relative_intensity": null, "raman_active": true, "kinetic_energy": "Sr 86%"}, {"frequency_cm-1": 185, "symmetry": "Bu (⊥ b)", "relative_intensity": 31, "raman_active": false, "kinetic_energy": "O 50%, Sr 33%, P 17%"}, {"frequency_cm-1": 186, "symmetry": "Ag", "relative_intensity": null, "raman_active": true, "kinetic_energy": "O 79%", "motion": "turns PO₄ groups"}, {"frequency_cm-1": 195, "symmetry": "Au (∥ b)", "relative_intensity": 2, "raman_active": false, "kinetic_energy": "O 44%, Sr 38%, P 17%"}, {"frequency_cm-1": 198, "symmetry": "Bu (⊥ b)", "relative_intensity": 13, "raman_active": false, "kinetic_energy": "O 69%, Sr 16%"}, {"frequency_cm-1": 199, "symmetry": "Bg", "relative_intensity": null, "raman_active": true, "kinetic_energy": "O 62%, Sr 21%, P 16%"}, {"frequency_cm-1": 200, "symmetry": "Ag", "relative_intensity": null, "raman_active": true, "kinetic_energy": "O 89%", "motion": "turns PO₄ groups"}, {"frequency_cm-1": 201, "symmetry": "Au (∥ b)", "relative_intensity": 6, "raman_active": false, "kinetic_energy": "O 63%, Sr 27%"}, {"frequency_cm-1": 211, "symmetry": "Bg", "relative_intensity": null, "raman_active": true, "kinetic_energy": "O 80%", "motion": "turns PO₄ groups"}, {"frequency_cm-1": 214, "symmetry": "Ag", "relative_intensity": null, "raman_active": true, "kinetic_energy": "O 61%, P 22%, Sr 17%", "motion": "shifts PO₄ groups"}, {"frequency_cm-1": 222, "symmetry": "Bu (⊥ b)", "relative_intensity": 6, "raman_active": false, "kinetic_energy": "O 73%, P 20%"}, {"frequency_cm-1": 223, "symmetry": "Bg", "relative_intensity": null, "raman_active": true, "kinetic_energy": "O 88%", "motion": "turns PO₄ groups"}, {"frequency_cm-1": 229, "symmetry": "Au (∥ b)", "relative_intensity": 6, "raman_active": false, "kinetic_energy": "O 89%", "motion": "turns PO₄ groups"}, {"frequency_cm-1": 235, "symmetry": "Bg", "relative_intensity": null, "raman_active": true, "kinetic_energy": "O 64%, P 25%", "motion": "shifts PO₄ groups"}, {"frequency_cm-1": 245, "symmetry": "Au (∥ b)", "relative_intensity": 19, "raman_active": false, "kinetic_energy": "O 76%, Sr 15%", "motion": "turns PO₄ groups"}, {"frequency_cm-1": 264, "symmetry": "Bu (⊥ b)", "relative_intensity": 1, "raman_active": false, "kinetic_energy": "O 91%", "motion": "turns PO₄ groups"}, {"frequency_cm-1": 273, "symmetry": "Bu (⊥ b)", "relative_intensity": 3, "raman_active": false, "kinetic_energy": "O 76%, P 17%"}, {"frequency_cm-1": 274, "symmetry": "Ag", "relative_intensity": null, "raman_active": true, "kinetic_energy": "O 76%"}, {"frequency_cm-1": 274, "symmetry": "Bg", "relative_intensity": null, "raman_active": true, "kinetic_energy": "O 82%", "motion": "turns PO₄ groups"}, {"frequency_cm-1": 400, "symmetry": "Bg", "relative_intensity": null, "raman_active": true, "kinetic_energy": "O 99%", "motion": "bends PO₄ groups"}, {"frequency_cm-1": 401, "symmetry": "Bu (⊥ b)", "relative_intensity": 0, "raman_active": false, "kinetic_energy": "O 99%", "motion": "bends PO₄ groups"}, {"frequency_cm-1": 404, "symmetry": "Ag", "relative_intensity": null, "raman_active": true, "kinetic_energy": "O 99%", "motion": "bends PO₄ groups"}, {"frequency_cm-1": 435, "symmetry": "Au (∥ b)", "relative_intensity": 0, "raman_active": false, "kinetic_energy": "O 100%", "motion": "bends PO₄ groups"}, {"frequency_cm-1": 449, "symmetry": "Bg", "relative_intensity": null, "raman_active": true, "kinetic_energy": "O 99%", "motion": "bends PO₄ groups"}, {"frequency_cm-1": 450, "symmetry": "Bu (⊥ b)", "relative_intensity": 0, "raman_active": false, "kinetic_energy": "O 99%", "motion": "bends PO₄ groups"}, {"frequency_cm-1": 469, "symmetry": "Ag", "relative_intensity": null, "raman_active": true, "kinetic_energy": "O 98%", "motion": "bends PO₄ groups"}, {"frequency_cm-1": 476, "symmetry": "Au (∥ b)", "relative_intensity": 0, "raman_active": false, "kinetic_energy": "O 100%", "motion": "bends PO₄ groups"}, {"frequency_cm-1": 539, "symmetry": "Bu (⊥ b)", "relative_intensity": 18, "raman_active": false, "kinetic_energy": "O 75%, P 24%", "motion": "bends PO₄ groups"}, {"frequency_cm-1": 545, "symmetry": "Au (∥ b)", "relative_intensity": 0, "raman_active": false, "kinetic_energy": "O 74%, P 26%", "motion": "bends PO₄ groups"}, {"frequency_cm-1": 556, "symmetry": "Bg", "relative_intensity": null, "raman_active": true, "kinetic_energy": "O 79%, P 21%", "motion": "bends PO₄ groups"}, {"frequency_cm-1": 560, "symmetry": "Au (∥ b)", "relative_intensity": 1, "raman_active": false, "kinetic_energy": "O 77%, P 23%", "motion": "bends PO₄ groups"}, {"frequency_cm-1": 561, "symmetry": "Ag", "relative_intensity": null, "raman_active": true, "kinetic_energy": "O 79%, P 21%", "motion": "bends PO₄ groups"}, {"frequency_cm-1": 566, "symmetry": "Bu (⊥ b)", "relative_intensity": 15, "raman_active": false, "kinetic_energy": "O 80%, P 20%", "motion": "bends PO₄ groups"}, {"frequency_cm-1": 570, "symmetry": "Ag", "relative_intensity": null, "raman_active": true, "kinetic_energy": "O 79%, P 21%", "motion": "bends PO₄ groups"}, {"frequency_cm-1": 580, "symmetry": "Bg", "relative_intensity": null, "raman_active": true, "kinetic_energy": "O 82%, P 18%", "motion": "bends PO₄ groups"}, {"frequency_cm-1": 596, "symmetry": "Ag", "relative_intensity": null, "raman_active": true, "kinetic_energy": "O 75%, P 25%", "motion": "bends PO₄ groups"}, {"frequency_cm-1": 596, "symmetry": "Au (∥ b)", "relative_intensity": 26, "raman_active": false, "kinetic_energy": "O 73%, P 27%", "motion": "bends PO₄ groups"}, {"frequency_cm-1": 611, "symmetry": "Bu (⊥ b)", "relative_intensity": 1, "raman_active": false, "kinetic_energy": "O 83%, P 17%", "motion": "bends PO₄ groups"}, {"frequency_cm-1": 617, "symmetry": "Bg", "relative_intensity": null, "raman_active": true, "kinetic_energy": "O 80%, P 19%", "motion": "bends PO₄ groups"}, {"frequency_cm-1": 933, "symmetry": "Au (∥ b)", "relative_intensity": 0, "raman_active": false, "kinetic_energy": "O 97%", "motion": "stretches P–O symmetrically"}, {"frequency_cm-1": 933, "symmetry": "Bg", "relative_intensity": null, "raman_active": true, "kinetic_energy": "O 97%", "motion": "stretches P–O symmetrically"}, {"frequency_cm-1": 934, "symmetry": "Bu (⊥ b)", "relative_intensity": 4, "raman_active": false, "kinetic_energy": "O 97%", "motion": "stretches P–O symmetrically"}, {"frequency_cm-1": 935, "symmetry": "Ag", "relative_intensity": null, "raman_active": true, "kinetic_energy": "O 97%", "motion": "stretches P–O symmetrically"}, {"frequency_cm-1": 1004, "symmetry": "Au (∥ b)", "relative_intensity": 2, "raman_active": false, "kinetic_energy": "O 57%, P 42%", "motion": "stretches P–O antisymmetrically"}, {"frequency_cm-1": 1004, "symmetry": "Ag", "relative_intensity": null, "raman_active": true, "kinetic_energy": "O 59%, P 41%", "motion": "stretches P–O antisymmetrically"}, {"frequency_cm-1": 1007, "symmetry": "Bu (⊥ b)", "relative_intensity": 100, "raman_active": false, "kinetic_energy": "O 56%, P 44%", "motion": "stretches P–O antisymmetrically"}, {"frequency_cm-1": 1008, "symmetry": "Bg", "relative_intensity": null, "raman_active": true, "kinetic_energy": "O 58%, P 42%", "motion": "stretches P–O antisymmetrically"}, {"frequency_cm-1": 1026, "symmetry": "Ag", "relative_intensity": null, "raman_active": true, "kinetic_energy": "O 55%, P 45%", "motion": "stretches P–O antisymmetrically"}, {"frequency_cm-1": 1027, "symmetry": "Au (∥ b)", "relative_intensity": 10, "raman_active": false, "kinetic_energy": "O 59%, P 41%", "motion": "stretches P–O antisymmetrically"}, {"frequency_cm-1": 1035, "symmetry": "Bu (⊥ b)", "relative_intensity": 98, "raman_active": false, "kinetic_energy": "O 58%, P 42%", "motion": "stretches P–O antisymmetrically"}, {"frequency_cm-1": 1063, "symmetry": "Bg", "relative_intensity": null, "raman_active": true, "kinetic_energy": "O 56%, P 44%", "motion": "stretches P–O antisymmetrically"}, {"frequency_cm-1": 1064, "symmetry": "Ag", "relative_intensity": null, "raman_active": true, "kinetic_energy": "O 57%, P 43%", "motion": "stretches P–O antisymmetrically"}, {"frequency_cm-1": 1070, "symmetry": "Au (∥ b)", "relative_intensity": 95, "raman_active": false, "kinetic_energy": "O 57%, P 43%", "motion": "stretches P–O antisymmetrically"}, {"frequency_cm-1": 1076, "symmetry": "Bg", "relative_intensity": null, "raman_active": true, "kinetic_energy": "O 56%, P 44%", "motion": "stretches P–O antisymmetrically"}, {"frequency_cm-1": 1117, "symmetry": "Bu (⊥ b)", "relative_intensity": 2, "raman_active": false, "kinetic_energy": "O 55%, P 45%", "motion": "stretches P–O antisymmetrically"}]}, "ground_state": {"method": "r²SCAN", "program": "dft", "energy_above_hull_meV_per_atom": 0, "magnetic_order": "none"}, "notes_on_the_results": {"notes": ["The second strongest line, at 1035 cm⁻¹, is 98% as strong as the strongest, so a small error could make them change places.", "The Born charges, as means over directions and each element's atoms, are 2.51 for Sr, 3.24 for P, −1.78 for O and −1.13 for I. A line's dipole needn't follow from the mean Born charges, since their principal values run from −2.53 to −1.36 for O.", "The remaining notes are on the crystal's structure and ground state.", "The ground state's band edges weren't searched for again with spin–orbit coupling, so its gap with that may be too wide."]}, "run_times": {"this_property": ["r²SCAN DFPT Γ-point phonons, permittivity and Born charges with their ground state (32 atoms, 16 k-points, further k-points of its own for the field's response): 1.8 min on 16 vCPUs (AMD EPYC)."]}}